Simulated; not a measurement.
{"formula": "KUVCl6", "space_group": "P-31c", "property": "Bader charges", "method": {"name": "r²SCAN+U+rVV10 (U = 1 eV on V), with Bader's analysis of the density", "program": "our DFT code", "known_error": "In our tests on over 100 crystals, our DFT code's and VASP's mean charges of an element differed by 0.01 e in the median, and by about 0.3 e at most, in perchlorates, where our DFT code's match a calculation with all the electrons."}, "notes": ["A Bader charge is not an oxidation state: in a salt it's usually smaller, and in an alloy it also counts how the atoms share the space.", "Our own script averages the atoms' charges, and gives any maximum of the density on a bond between two like atoms of a non-metal or metalloid to those atoms.", "The values leave out spin–orbit coupling.", "The remaining notes are on the crystal's structure and ground state.", "A partly filled 5f shell has several states in r²SCAN, and a calculation can end in one that is up to 0.1 eV per atom above the lowest, with another gap and another ranking of the magnetic orders. In our tests against measurement, r²SCAN bound uranium's fluorides and chlorides too strongly, by 0.06 to 0.24 eV per atom, and most at its highest valences.", "The ground state's moments on uranium are the spins alone, without the orbital moments that spin–orbit coupling brings. The real moments on uranium, and their order, may be quite different, or they may vanish.", "r²SCAN puts the filled 5f levels of uranium too high and the empty ones too low, so the real gap may be much wider than r²SCAN's, as it was by 1.5 to 2 eV in our tests of three dioxides.", "With spin–orbit coupling a gap in r²SCAN+U+rVV10 is usually too narrow, so it needn't be nearer the real one than the gap without.", "r²SCAN+U+rVV10 can choose the wrong magnetic order, or give one to a crystal that really has none."], "caution": "The crystal's structure or ground state is in some doubt; see the notes after the results.", "structure": {"cell": {"a": 6.828, "c": 13.088}, "sites": [["K", "2b", 0, 0, 0], ["U", "2c", "1/3", "2/3", 0.25], ["V", "2d", "2/3", "1/3", 0.25], ["Cl", "12i", 0.0286, 0.3787, 0.6371]], "relaxed_in": "r²SCAN+U+rVV10 (U = 1 eV on V)", "starting_structure": "a calculated one from the Alexandria database"}, "values": {"mean_charges_e": {"K": 0.87, "U": 2.12, "V": 1.45, "Cl": -0.74}, "mean_basin_volumes_Å3": {"K": 21.4, "U": 21.9, "V": 11.5, "Cl": 34.0}}, "ground_state": {"method": "r²SCAN+U+rVV10", "program": "our DFT code", "energy_above_hull_meV_per_atom": 70, "magnetic_order": "ferromagnetic", "kind_of_order_is_decided_in_this_method": false}, "notes_on_the_results": {"notes": ["The basins leave out 2% of the cell, where the density is under 0.001 electrons per bohr³.", "The remaining notes are on the crystal's structure and ground state.", "The magnetic order is undecided, since the lowest states are too close to rank with confidence."]}, "run_times": {"this_property": ["Our DFT code, r²SCAN+U+rVV10 single point with Bader charges (18 atoms, 75 k-points, spin-polarised): 53 s on 16 vCPUs (Intel Xeon)."]}}